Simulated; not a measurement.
{"formula": "Cs2LiMnBr5", "space_group": "Cmc2_1", "property": "relaxed structure and formation energy", "method": {"name": "r²SCAN+U+rVV10 (U = 1.7 eV on Mn)", "program": "dft", "known_error": "On oxides and halides with a U in our tests, it missed measured formation enthalpies by 0.03 eV per atom and volumes by 2% on average. Its competing phases and elements may have used any of our builds. Put on one zero, their energies agreed within 0.13 meV per atom in nine of ten, but about one magnetic run in fifty ended in another state."}, "notes": ["A learned potential took the relaxation's first steps, and DFT finished it. No distortion of lower symmetry was looked for, except any that an order of spins or orbitals brings, so the crystal may be unstable against one.", "The hull is built from a list of measured and predicted phases of these elements, in the same method. Most of those were relaxed by a learned potential and then loosely by DFT, which in a few left the potential's cell as it was.", "The energies of the metals with a U, and of O₂, F₂ and Cl₂, each have a shift that is fitted to measured formation enthalpies.", "A label such as Cs1 counts that element's sites, in the structure's order.", "The formation energy is relative to bcc Cs, bcc Li, Mn's fitted energy and solid Br₂.", "Our list of phases has no other structure of this formula, so none was compared.", "Its gap is called direct or indirect in the zone of the magnetic cell, which is twice as large as the crystal's primitive cell and folds its bands.", "In our tests on five chlorides and bromides, the gap in r²SCAN with a U was up to 1.5 eV too narrow.", "r²SCAN+U+rVV10 can choose the wrong magnetic order, or give one to a crystal that really has none."], "structure": {"cell": {"a": 4.26, "b": 20.434, "c": 14.117}, "sites": [["Cs", "4a", 0, 0.1116, 0], ["Cs", "4a", 0, 0.1311, 0.3846], ["Li", "4a", 0, 0.4275, 0.241], ["Mn", "4a", 0, 0.2087, 0.6708], ["Br", "4a", 0, 0.078, 0.6448], ["Br", "4a", 0, 0.2835, 0.0463], ["Br", "4a", 0, 0.3075, 0.3036], ["Br", "4a", 0, 0.3343, 0.6899], ["Br", "4a", 0, 0.4963, 0.3807]], "relaxed_in": "r²SCAN+U+rVV10 (U = 1.7 eV on Mn)", "before_relaxation": {"source": "a calculated one from the Alexandria database", "space_group": "Cmc2_1", "cell": {"a": 4.384, "b": 20.958, "c": 14.48}, "sites": [["Cs", "4a", 0, 0.1183, 0], ["Cs", "4a", 0, 0.1268, 0.3876], ["Li", "4a", 0, 0.4212, 0.251], ["Mn", "4a", 0, 0.2094, 0.6745], ["Br", "4a", 0, 0.0834, 0.6589], ["Br", "4a", 0, 0.2871, 0.0532], ["Br", "4a", 0, 0.3036, 0.3058], ["Br", "4a", 0, 0.3311, 0.692], ["Br", "4a", 0, 0.4918, 0.3879]]}}, "values": {"formation_energy_eV_per_atom": -1.707, "energy_above_hull_meV_per_atom": 50, "band_gap_eV": 3.95, "gap_is_direct": false, "least_direct_gap_eV": 4.06, "density_g_per_cm3": 3.93, "volume_Å3_per_atom": 34.13, "magnetic_order": "antiferromagnetic", "kind_of_order_is_decided_in_this_method": true, "net_moment_μB_per_formula_unit": 0.0, "dimensions_of_bonding": 3, "is_polar": true, "nearest_neighbours_Å": {"Li–Br": 2.42, "Mn–Br": 2.58, "Cs–Br": 3.48}, "neighbours": {"Cs1": "8 Br (7 at 3.50 to 3.87 and 1 at 4.38 Å), 2 Cs at 4.26 Å and 2 Li at 4.31 Å [1 more Br at 5.06 Å]", "Cs2": "8 Br at 3.48 to 3.83 Å", "Li": "4 Br (1 at 2.42, 2 at 2.53 and 1 at 2.61 Å) [LiBr₄, with angles of 98, 106, 115 and 118°]", "Mn": "6 Br at 2.58 to 2.86 Å [MnBr₆ octahedron, uneven bonds, angles 81 to 101°]", "Br1": "2 Li at 2.53 Å, 1 Mn at 2.69 Å and 2 Cs at 3.83 and 4.38 Å", "Br2": "2 Mn at 2.77 Å (101° apart) and 3 Cs (1 at 3.57 and 2 at 3.58 Å)", "Br3": "1 Li at 2.61 Å, 2 Mn at 2.86 Å and 3 Cs (1 at 3.78 and 2 at 3.87 Å)", "Br4": "1 Mn at 2.58 Å and 4 Cs (2 at 3.55 and 2 at 3.60 Å)", "Br5": "1 Li at 2.42 Å and 4 Cs (2 at 3.48 and 2 at 3.50 Å)"}, "shortest_distances_of_other_pairs_Å": {"Li–Mn": 3.64}, "lowest_mixture_of_other_formulas": [{"formula": "CsMnBr3", "space_group": "P6_3/mmc", "share_of_atoms": 0.556, "formation_energy_eV_per_atom": -1.643, "structure_is_from": "the Materials Project"}, {"formula": "Cs3Li2Br5", "space_group": "Imm2", "share_of_atoms": 0.37, "formation_energy_eV_per_atom": -1.931, "structure_is_from": "the Materials Project"}, {"formula": "LiBr", "space_group": "Fm-3m", "share_of_atoms": 0.074, "formation_energy_eV_per_atom": -1.736, "structure_is_from": "the Materials Project"}], "energy_above_that_mixture_meV_per_atom": 50}, "notes_on_the_results": {"notes": ["Through its 4 Br, Li shares edges with 2 Mn, and corners with 2 Li (Li–Br–Li 115°). Through its 6 Br, Mn shares edges with 2 Li and 2 Mn. That count leaves out Cs.", "Occupations of the d shells' natural orbitals, out of 1 for each spin, with U = 1.7 eV on Mn: Mn, majority 1.00 × 4, 0.99 and minority 0.11, 0.08, 0.03, 0.02 × 2."]}, "run_times": {"relaxation_and_ground_state": ["The learned potential PET-OMat, first guess at the structure, which DFT may not use (18 atoms): 7 s on 4 vCPUs (Intel Xeon).", "r²SCAN+U+rVV10 single point, 2 runs (18 atoms, 20 k-points, spin-polarised): 26 s (light settings) and 44 s on 4 vCPUs (Intel Xeon).", "r²SCAN+U+rVV10 single point, 11 runs (spin-polarised): from 9 s (18 atoms, 20 k-points, light settings) to 66 s (36 atoms, 12 k-points, light settings) on 16 vCPUs (Intel Xeon), summing to 4.8 min.", "r²SCAN+U+rVV10 relaxation (18 atoms, 20 k-points, spin-polarised, 8 steps): 33 s on 16 vCPUs (Intel Xeon).", "r²SCAN+U+rVV10 single point with band energies, 2 runs (36 atoms, 40 k-points, spin-polarised): 91 s (bands at 28 k-points) and 94 s (bands at 20 k-points) on 16 vCPUs (Intel Xeon).", "Together these used 2.3 vCPU-hours."]}}